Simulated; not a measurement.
{"formula": "Li3NiCoMnO6", "space_group": "C2", "property": "the optical frequencies, with the atoms that move in each", "method": {"name": "lattice dynamics at Γ, starting from the crystal as relaxed in r²SCAN", "program": "our DFT code", "run_in": "r²SCAN", "as_run": ["Our DFT code calculated the vibrations at Γ from displacements in r²SCAN, for the relaxed crystal, in its magnetic order."], "in_general": "The harmonic frequencies at the zone centre of the primitive cell are calculated in the ground state's own method and magnetic order, for a metal or an insulator. They leave out the longitudinal shift, anharmonicity and the rest of the zone, so they can't show that a crystal is stable. Against 15 or more crystals' measurements, r²SCAN's and HSE06's highest frequency was typically 2 or 3% off, more if soft. Our DFT code gives the force constants, or VASP the forces on displaced atoms, from which our own scripts take them. The scripts impose the crystal's symmetry and the acoustic sum rule, and find the modes.", "caveats": ["The real crystal has Ni, Co and Mn mixed on one site. This is an ordered model of it."]}, "notes": ["Our DFT code calculated the vibrations at Γ from displacements in r²SCAN, for the relaxed crystal, in its magnetic order."], "values": {"lowest_optical_vibration_at_Γ_in_cm⁻¹": 190, "highest_vibration_at_Γ_without_the_longitudinal_shift_in_cm⁻¹": 609}, "structure": {"cell": {"a": 4.952, "b": 8.545, "c": 5.001, "beta": 109.38}, "sites": [["Li", "2a", 0, 0, 0], ["Li", "2a", 0, 0.3317, 0], ["Li", "2a", 0, 0.6707, 0], ["Ni", "2b", 0, 0.1669, 0.5], ["Co", "2b", 0, 0.8333, 0.5], ["Mn", "2b", 0, 0.4995, 0.5], ["O", "4c", 0.223, 0.6651, 0.7259], ["O", "4c", 0.2476, 0.4912, 0.2779], ["O", "4c", 0.2503, 0.3434, 0.7245]], "relaxed_in": "r²SCAN", "starting_structure": "a calculated one from the Materials Project"}, "notes_on_the_results": {"notes": ["Optical vibrations at Γ in cm⁻¹, each with the element that has the largest share of its kinetic energy: 190 (60% Ni), 215 (85% Li), 236 (91% Li), 262 (30% Co), 277 (67% Ni), 280 (63% Ni), 317 (68% Li), 326 (39% Li), 336 (35% Mn), 347 (76% Li), 355 (87% Li), 381 (57% Li), 383 (60% Li), 399 (62% O), 406 (60% O), 410 (71% O), 415 (66% Li), 442 (56% Li), 454 (87% O), 457 (85% O), 466 (88% O), 483 (84% O), 489 (80% O), 500 (76% O), 501 (73% O), 516 (95% O), 524 (97% O), 529 (96% O), 541 (78% O), 547 (84% O), 569 (99% O), 579 (43% O), 609 (100% O). In a polar crystal these are the transverse frequencies.", "Each element's frequency in cm⁻¹, if one of its atoms moved in every primitive cell, all in step, with the other atoms held, as a root mean square over sites and directions: Li 351, Ni 258, Co 361, Mn 356 and O 474. The root mean square of all the frequencies at Γ, with the three acoustic ones as zero, is 413 cm⁻¹."]}, "run_times": {"this_calculation": ["Our DFT code, r²SCAN finite-difference Γ-point phonons with their ground state (24 atoms, 80 k-points, spin-polarised): 50 min on 16 vCPUs (AMD EPYC)."]}}